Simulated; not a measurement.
{"formula": "PdAg2", "space_group": "C2/m", "property": "phonon-limited electrical resistivity", "method": {"name": "Harmonic phonons and their coupling to the electrons by linear response in r²SCAN, without spin–orbit coupling, and then the Boltzmann equation, whose result our own script scales to the converged plasma energy", "program": "dft", "known_error": "In our tests it gave 0.35 to 1.6 times the measured resistivities of 37 compounds, and typically 0.85 times."}, "notes": ["Its metals are perfectly ordered here, and a real alloy of them may not be. The resistivity is the ordered model's. Scattering by disorder is left out, and can far outweigh the phonons', so the disordered alloy's may be many times higher.", "The mesh of phonons stands for a supercell 12 Å wide. The electrons' smearing of 0.4 eV, with which the phonons were calculated, can hide a weak charge-density wave. For the sums over the Fermi surface, the phonons and their coupling were interpolated onto a much denser mesh.", "The resistivity that is given without an axis is the inverse of the conductivity's mean over directions, the mean free path is a mean too, and the plasma energy a root mean square.", "In our tests on 20 superconductors, λ in r²SCAN was typically 1.5 times the value inferred from experiment."], "caution": "Some of these results are doubtful; see the notes after them.", "structure": {"cell": {"a": 12.428, "b": 2.844, "c": 5.71, "beta": 103.27}, "sites": [["Pd", "4i", 0.1686, 0, 0.0824], ["Ag", "4i", 0.1677, 0, 0.5874], ["Ag", "4i", 0.4984, 0, 0.7541]], "relaxed_in": "r²SCAN", "starting_structure": "a calculated one from the Alexandria database"}, "values": {"resistivity_300K_microohm_cm": 2.0, "principal_resistivity_300K_microohm_cm": [1.9, 2.0, 2.2], "directions_of_principal_resistivity": ["at 25° to c", "along b", "at 12° to a"], "resistivity_rise_300K_percent_per_K": 0.35, "resistivity_77K_microohm_cm": 0.35, "resistivity_of_8nm_wire_along_best_of_three_axes_300K_microohm_cm": 8.2, "current_weighted_mean_free_path_300K_nm": 56, "drude_lifetime_300K_fs": 53, "electronic_thermal_conductivity_by_wiedemann_franz_300K_W_per_m_K": 360, "plasma_energy_eV": 6.7, "principal_plasma_energy_eV": [6.5, 6.7, 7.0], "directions_of_principal_plasma_energy": ["at 15° to a", "at 2° to c", "along b"], "root_mean_square_fermi_speed_1e6_m_per_s": 1.0, "states_of_both_spins_at_fermi_level_per_eV_per_atom": 0.28, "electron_phonon_coupling_lambda": 0.09, "transport_electron_phonon_coupling": 0.08, "phonon_energy_below_which_half_of_the_transport_coupling_lies_meV": 15, "phonon_energy_below_which_half_of_the_resistivity_at_77K_lies_meV": 14}, "ground_state": {"method": "r²SCAN", "program": "dft", "energy_above_hull_meV_per_atom": 7, "magnetic_order": "none"}, "notes_on_the_results": {"notes": ["In μΩ cm, the resistivity is 1207 times the transport coupling, λ_tr, over the square of the plasma energy in eV, times 0.97 for how fully 300 K excites the phonons, and times 0.97 for the rest: the current favours the states that scatter least, and the bands change within kT of the Fermi level. The rise with temperature and the value at 77 K are by Ziman's formula, which at 77 K lay 10 to 80% above the full Boltzmann equation in our tests.", "The wire is a square one along b, the best of three directions at right angles, whose walls scatter every electron diffusely. Wires in other directions may differ: in our two tests on cubic metals, they gave up to 7% more in NiAl, and about twice as much in ReO₃.", "The mean free path isn't scaled to the converged plasma energy, and its convergence with the mesh for the Fermi surface wasn't checked. With an eighth of the points on the mesh for the Fermi surface, the resistivity comes out 2% higher, and changes by up to 3% along single directions, and the wire's differs by 3%. The full mesh's density of states is within 3% of the converged one. The phonons' own mesh wasn't refined. The phonons were calculated directly at none of the wavevectors that would double the primitive cell, so an instability there could be missed."]}, "run_times": {"this_property": ["r²SCAN single point, 2 runs (6 atoms): 11 s (96 k-points) and 38 s (972 k-points) on 4 vCPUs (Intel Xeon).", "r²SCAN relaxation, 2 runs (6 atoms, 5 steps): 14 s (450 k-points) and 22 s (972 k-points) on 16 vCPUs (Intel Xeon).", "r²SCAN DFPT electron–phonon coupling with its ground state, Boltzmann resistivity and Eliashberg equations (6 atoms, 405 k-points, 15-point q-mesh, 7,680-point fine k- and q-mesh): 55 min on 60 vCPUs (Intel Xeon).", "Together these used 55 vCPU-hours."]}}